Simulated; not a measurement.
{"step": "Zn(C2H5)2* → Zn(C2H5)* + C2H5*", "covered_by": "hfac*, 2 in the cell, or 1.3 a nm²", "abbreviations": {"hfac": "hexafluoroacetylacetonate, C5HO2F6"}, "face": "Ru(0001)", "about": "Part of a network of reactions for the thermal atomic layer deposition of Ru on itself. The slab was cut from the crystal at rev-vdW-DF2's lattice (a = 2.711, c = 4.276 Å), and is 6.4 Å thick, with its lowest 50% of atoms held. In rev-vdW-DF2's tests of this slab with Cl, CO and an adatom, a finer k-mesh than the energies' moved an energy of adsorption by up to 0.01 eV (0.5%), a wider cell (where the site was the same) by 0.01 eV (0.6%), and more held layers by 0.07 eV (3.3%), where the percentages are of those energies' mean size.", "method": "Plane-wave PAW DFT in our DFT code. rev-vdW-DF2 made the structures and vibrations, from starts that learned potentials proposed, and r²SCAN+rVV10, optB88-vdW and RPBE are single points on those structures. optB88-vdW is close kin to rev-vdW-DF2, so their agreement shows little. RPBE has no dispersion, so it binds large fragments too weakly, to the slab and to each other. A star marks what is adsorbed. Energies are electronic, with no zero-point energy unless they say so. PET-MAD ran with D3 dispersion. The slab is Ru100, with its lowest 50 atoms held, in a cell of 1.59 nm² by 25 Å, with a dipole correction. Its k-mesh is 2×2 shifted for structures and 3×3 shifted for energies, which are extrapolated from a Gaussian smearing of 0.2 eV. Each energy had a search for lower electronic states. rev-vdW-DF2's also tested for a magnet, and the other methods have spin only where it found one. In a bond or a structure the slab's atoms are marked (s) and the layer's (l), and z is from the slab's highest atom under the layer alone. Atoms count as bonded within 1.22 times the sum of their covalent radii plus 0.1 Å, and hollows of different stacking aren't told apart. Wavenumbers are with the slab held still, so by the reduced mass the stretch of a bond to one of its atoms is too low, by up to about half where that atom is much the lighter. The layer is held still too, so the stretch of a heavy atom's bond to one of its light atoms can be several times too low. The layer's copies are spectators, and whatever the equation names is added to them. Every structure has that same count, which stay whole on the slab but are arranged anew, and its energy is taken against the layer alone, as its own search arranged it, which needn't be the lowest way. What is added can squeeze the spectators into the rest of a small cell, which can cost more than on a wide face at this coverage. Only a metal atom that is added, bare or in a complex, may bond to spectators, and not if one of its ligands is their like. Any other bond to one counts as another species, and so as another step. Whether such a layer would form, or last at a process's temperature, isn't tested here. Each reactant and product is at its lowest found, in a cell of its own with the whole layer. But Zn(C2H5)2* was sought by landing the free molecule, so a lower form may lie behind a barrier. A path may pass through such a form, and the values still count from the given one.", "the_layer_alone_in_rev-vdW-DF2": {"copies_by_their_bonds": {"C to 1 Ru (×2); C to 2 Ru; O to 2 Ru (×2)": 2}}, "search": "The learned potential PET-MAD began 18 scans and 40 guesses with the bonds half made, tried tops in 64 further arrangements of the spectators, and refined the lowest. DFT tried 4 of its lowest paths, and a lower one may exist. Moves between sites, of the spectators too, are taken to be faster than the step.", "known_errors": ["Against 15 barriers of small molecules on Ru, Rh, Ir and NiAl, derived from measurements (three are those of functionals that match molecular beams, one of them RPBE), the mean absolute error was 0.41 eV (46% of the mean size) in rev-vdW-DF2, 0.50 (55%) in r²SCAN+rVV10, 0.35 (39%) in optB88-vdW and 0.16 (18%) in RPBE. On average rev-vdW-DF2 put the 7 from the gas 0.56 eV (77%) too low, the 5 splittings on the surface 0.29 eV (31%) too low and the 3 recombinations 0.28 eV (22%) too high. In rev-vdW-DF2, 29 differences between them of over 0.2 eV (0.87 on average) were 58% off, and 86% had the right sign. So rev-vdW-DF2 missed our pass mark (0.2 eV and 25%, with differences under 50% off and 85% right in sign). RPBE met it. Trends between faces are barely tested. No measured case had a halogen, a precursor or a large ligand, or was on Mo or a silicide.", "In all 26 whole reactions that were checked against tabulated enthalpies (of metal halides, carbonyls and RuO₄), all four methods put the way from the gaseous precursor to the film too far uphill, by a mean 1.6 to 1.9 eV a molecule (47% to 57% of the mean size). Their spread doesn't show this error, and how it's shared among the steps is unknown.", "That check is of clean faces. Among spectators only two values were checked, water's binding among O on Ru and CO's barrier to burning among O on Rh (with 0.44 of a layer, against the measured 0.5), and the mean absolute error was 0.18 eV (20% of the mean size) in rev-vdW-DF2, 0.33 (37%) in r²SCAN+rVV10, 0.18 (21%) in optB88-vdW and 0.27 (30%) in RPBE. These are too few for a pass.", "A lower arrangement may exist. A fragment that is no step's reactant has seldom had such a start.", "Of 161 random states and tops on covered faces, a search twice as long from another seed found one lower by over 0.1 eV for 29 (18%), by 1.12 eV at most, and only a higher one for 25. It found one for 1 of the 2 that had none.", "In 14 random cases with no spin in the narrower cells, VASP's r²SCAN+rVV10 gave the saddles' heights over their two ends within 0.008 eV of this program's on average (1.0% of their mean size), and 0.04 eV at worst."], "outcome": "On the lowest proposed path DFT found no saddle, and its start relaxed straight to the products. The top is no stationary point: DFT relaxed it with its reacting coordinates held where PET-MAD's path was highest, and with springs on any other bond within the adsorbate that was about to part.", "entrance": "PET-MAD pressed the molecule through the layer onto the slab and lifted it off in several ways, and DFT relaxed only the highest point of the lowest one or two, with the height of its centre held and springs that keep its bonds from stretching far, which can raise it. A point whose layer then moved by over 0.8 Å is passed over, so the easiest way in may be lower. It lay 5.0 Å from the slab, and at -0.19 eV against the free molecule in rev-vdW-DF2. So no clear barrier over the gas was seen, but the potential may hide one further in. The layer moved by up to 0.3 Å in that relaxation, so a point further in may lie higher.", "in_rev-vdW-DF2": {"apart": {"Zn(C2H5)2*": "no bond to the slab", "C2H5*": "C to 2 Ru; H to 1 Ru (×2)"}, "along_the_path": {"top": {"eV_against_the_top_on_the_structures_mesh": 0.0, "parting_Zn1–C9_Å": 2.69, "bonded": "Zn to 3 Ru; C to 1 Ru; H to 1 Ru"}, "after": {"eV_against_the_top_on_the_structures_mesh": -0.22, "parting_Zn1–C9_Å": 3.69, "bonded": "Zn to 3 Ru; C to 1 Ru; H to 1 Ru"}}, "at_the_top": {"bonds_to_the_slab_Å": {"Zn1–Ru(s)": [2.6, 2.64, 2.82], "C9–Ru(s)": [2.19], "H14–Ru(s)": [1.96]}, "own_bonds_Å": {"Zn1–C2": 1.98, "C2–C5": 1.53, "C9–C12": 1.52}, "bader_charge_e": 0.13, "bader_charges_e": {"Zn1": 0.52, "C2": -0.25, "C5": 0.03, "C9": -0.19, "C12": -0.0}, "work_function_eV": {"the_layer_alone": 5.59, "with_it": 5.28}, "wavenumbers_cm-1": "16i 49 59 64 99 101 130 148 210 213 232 238 370 430 485 584 614 856 897 923 924 981 985 1109 1136 1187 1208 1306 1358 1363 1377 1400 1436 1438 1482 2534 2832 2900 2905 2942 2955 2964 2981 2987 3005", "to_the_nearest_spectators_Å": ["H14–O(l) 2.46", "H14–O(l) 2.50"], "structure_Å": "Zn1 0.00 0.00 2.07; C2 -0.49 -0.71 3.86; H3 -1.38 -0.14 4.17; H4 0.33 -0.47 4.56; C5 -0.76 -2.21 3.81; H6 -1.15 -2.58 4.78; H7 0.15 -2.78 3.58; H8 -1.52 -2.46 3.05; C9 2.32 1.36 2.14; H10 1.63 0.95 2.91; H11 2.30 2.45 2.31; C12 3.69 0.80 2.45; H13 3.73 -0.31 2.46; H14 4.55 1.19 1.81; H15 4.07 1.15 3.43; Ru(s) 0.35 -1.32 -0.14; Ru(s) -1.03 1.06 -0.11; Ru(s) 1.68 1.05 0.06; Ru(s) 4.36 1.03 -0.13; O(l) 4.43 3.63 1.64; O(l) 6.64 -0.19 1.64"}}, "notes": ["Some of the clean face's values are from a cell of another width.", "The clean face's top is no saddle.", "Where a top lies below the reactants or the products, the barrier is only the rise to the higher of those.", "In RPBE the reactant lies above the free molecule at this structure, so barriers and rates from that state mean little there."], "doubts": ["Some of these results are doubtful; see the notes after them."], "notes_on_the_results": {"doubts": ["In rev-vdW-DF2 4 of 5 starts of Zn(C2H5)2* didn't stay as they were. The lowest of those became Zn(C2H5)* + C2H5*, 1.86 eV below the given state, which may be short-lived.", "On PET-MAD 20 of 56 starts of Zn(C2H5)2* broke up, so it may split where it reaches the slab, as most of those starts put it in a ready hole in the layer. Its state is only the lowest that stayed whole."]}, "run_times": ["a search for a fragment's layers with the learned potential PET-MAD (212 atoms): 6,185 s on 16 vCPUs (AMD EPYC).", "anneals by molecular dynamics, and relaxations with a learned potential, and not DFT (128 atoms): 89 s on one shared H100.", "relaxations with a learned potential, and not DFT (128 atoms): 2 s on one shared H100.", "rev-vdW-DF2 relaxation of a slab in our DFT code, 4 runs (128 atoms): 179 to 399 s each on 16 vCPUs (AMD EPYC, Intel Xeon).", "a run of our DFT code that needed more memory (128 atoms): 363 s on 16 vCPUs (AMD EPYC).", "rev-vdW-DF2 single point on a slab in our DFT code, with a search for lower electronic states (128 atoms): 447 s on 32 vCPUs (AMD EPYC).", "a search for a fragment's poses with the learned potential PET-MAD (115 atoms): 1,882 s on 16 vCPUs (AMD EPYC).", "a search for a step's saddles with the learned potential PET-MAD, 2 runs (115 to 143 atoms): 2,985 to 3,169 s each on 16 vCPUs (AMD EPYC).", "a search for a fragment's poses among spectators with the learned potential PET-MAD (143 atoms): 2,620 s on 16 vCPUs (Intel Xeon).", "rev-vdW-DF2 search for a saddle and its ends in our DFT code, with the learned potential PET-MAD choosing the steps (143 atoms): 1,659 s on 16 vCPUs (AMD EPYC).", "rev-vdW-DF2 single point on a slab in our DFT code, with a search for lower electronic states, 3 runs (128 to 143 atoms): 69 to 1,019 s each on 16 vCPUs (AMD EPYC).", "r²SCAN+rVV10 single point on a slab in our DFT code, with a search for lower electronic states, 2 runs (128 to 143 atoms): 574 to 601 s each on 16 vCPUs (Intel Xeon).", "optB88-vdW single point on a slab in our DFT code, with a search for lower electronic states, 2 runs (128 to 143 atoms): 141 to 330 s each on 16 vCPUs (AMD EPYC, Intel Xeon).", "RPBE single point on a slab in our DFT code, with a search for lower electronic states, 2 runs (128 to 143 atoms): 119 to 226 s each on 16 vCPUs (AMD EPYC, Intel Xeon).", "rev-vdW-DF2 force constants of an adsorbate by finite differences in our DFT code, 3 runs (143 atoms): 1,169 to 2,775 s each on 16 vCPUs (AMD EPYC, Intel Xeon)."]}